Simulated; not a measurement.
{"material": "amorphous Ta₀.₉Hf₀.₁O₂.₄₅ on monolayer MoS₂", "family": "amorphous insulators on monolayer channels", "design": {"channel": "MoS2", "host": "Ta", "guest": "Hf", "share": 0.1, "nitrogen": 0}, "what": "one periodic stack of amorphous Ta₀.₉Hf₀.₁O₂.₄₅ and monolayer MoS₂, with two interfaces", "formula": "Hf3Mo12Ta28H8O80S24", "method": "A stack is periodic, with one perfect trigonal prismatic sheet of 12 formula units between the two faces of a film of the insulator. The film was melted and quenched alone by the learned potential PET-MAD, with every mass set to 25 u, and four hydrogens on each face, which extra anions balance (two H₂O in an oxide). Restraints kept it within 21 Å, the anions apart, and each hydrogen on an anion near its face. That potential, with D3's dispersion, laid the sheet on the film and set the stack's height. Then r²SCAN+rVV10 relaxed its atoms for up to about eight steps at Γ, and r²SCAN at one other k-point lined up the sheet and the film's middle by the potentials at their atoms. The insulator's edges are medians over 6 cells of the glass alone, which PET-MAD quenched and r²SCAN relaxed. They are from PBE0 with 1/ε∞ of exact exchange, in one snapshot of PET-MAD's zero-point and 300 K vibrations. The sheet is cut from the 2H crystal, as r²SCAN+rVV10 relaxes that. Its edges are the free sheet's in HSE06, each moved as spin–orbit coupling moves r²SCAN's. The code is our DFT code, but for the crystal, the spin–orbit shifts and the glass's ε∞, which are VASP's.", "check_against_measurements": {"summary": "This method failed its check, against 20 barriers for holes by photoemission on MoS₂ and WS₂ of one or more layers. A change of insulator was 1.31 eV off (root mean square), where 0.5 was allowed and predicting no change gives 1.28. The values were 1.0 eV off, and the worst, one each of TiO₂ and ZnO, 2.5 eV. Three changes of channel on silica were 0.95 eV off, against 0.57. Six conduction edges by internal photoemission were from 0.4 eV too low to 1.4 eV too high. These figures are from before hydrogen was tethered to the anions in the melt. The channel's gap, which the barrier for electrons subtracts, is unchecked, as are the density, the permittivity and the bonds.", "properties": {}}, "caveats": ["The barriers rest on the dipoles of the film's faces, which the potential and the assumed amount of hydrogen set, and the standard errors leave that out. The potential feels no long-range field, and nothing keeps a film unpolarised. So a stack's barriers are for the film's middle, between faces whose own can differ by 2 eV. An insulator that is grown on a sheet may meet it quite differently, and its screening of the sheet's gap isn't included.", "A stack has a gap if r²SCAN gives it over 0.3 eV at its one k-point. The others are averaged in, and the mean is unsound if they are the majority.", "By our own rule, a cell is partly crystallised if its cations' strongest Bragg peak is over half a perfect crystal's. Glassy ones have 0.15 to 0.4 of it, and some lie between.", "The hybrid's gaps of these glasses can miss those of real films by about 2 eV either way. Silica's is 9.9 eV against a measured 8.9 (Afanas'ev and Stesmans, 2000).", "The quick quench leaves defects in some films, such as molecules of water, or silicon with under four anions."], "this_stack": {"electron_barrier_ev": 1.488, "hole_barrier_ev": 2.051, "r2scan_gap_at_one_k_point_ev": 2.127}, "mean_of_all_stacks": {"electron_barrier_ev": 1.193, "hole_barrier_ev": 2.344, "percent_with_a_gap": 100.0}, "partly_crystallised": false, "strongest_bragg_peak_of_the_cations": 0.253, "closest_pair_across_without_hydrogen": {"atoms": "S–O", "angstrom": 3.04}, "hydrogens_on_no_anion": 0, "oxygens_with_two_or_more_hydrogens": 1, "quench_ps": 13.8, "structure_from_learned_potential": {"lattice_angstrom": [[11.0, 0.0, 0.0], [-5.5, 9.526, 0.0], [0.0, 0.0, 25.275]], "sites_fractional": [["Mo", 0.1734, 0.6715, 0.0638], ["S", 0.8407, 0.3393, 0.002], ["S", 0.8389, 0.3374, 0.1251], ["Mo", 0.3403, 0.0048, 0.064], ["S", 0.006, 0.6712, 0.0027], ["S", 0.0065, 0.6709, 0.1256], ["Mo", 0.1721, 0.1701, 0.0645], ["S", 0.8398, 0.8372, 0.0026], ["S", 0.8385, 0.8379, 0.1257], ["Mo", 0.3397, 0.5047, 0.0636], ["S", 0.0067, 0.1715, 0.0025], ["S", 0.0055, 0.1714, 0.1255], ["Mo", 0.506, 0.8369, 0.0626], ["S", 0.1728, 0.5048, 0.0022], ["S", 0.1738, 0.5053, 0.1252], ["Mo", 0.5084, 0.3375, 0.0645], ["S", 0.1726, 0.0042, 0.0028], ["S", 0.1735, 0.0049, 0.1258], ["Mo", 0.6723, 0.6697, 0.0639], ["S", 0.3409, 0.3364, 0.0044], ["S", 0.34, 0.3383, 0.1254], ["Mo", 0.84, 0.0046, 0.0636], ["S", 0.5064, 0.6697, 0.0016], ["S", 0.5051, 0.6701, 0.1246], ["Mo", 0.6733, 0.1727, 0.0628], ["S", 0.3393, 0.8381, 0.0019], ["S", 0.3415, 0.8381, 0.1249], ["Mo", 0.8394, 0.5041, 0.0641], ["S", 0.5057, 0.1714, 0.0022], ["S", 0.5079, 0.1711, 0.1253], ["Mo", 0.0062, 0.8375, 0.0644], ["S", 0.6732, 0.5035, 0.0027], ["S", 0.6737, 0.5047, 0.1259], ["Mo", 0.006, 0.3381, 0.0639], ["S", 0.6741, 0.005, 0.0016], ["S", 0.6725, 0.0061, 0.1233], ["O", 0.5993, 0.4794, 0.742], ["O", 0.1504, 0.1997, 0.5051], ["Ta", 0.3515, 0.1845, 0.6224], ["Ta", 0.5859, 0.6449, 0.7503], ["Hf", 0.6229, 0.1695, 0.4009], ["O", 0.3038, 0.7626, 0.6958], ["O", 0.6703, 0.188, 0.8921], ["O", 0.9671, 0.7246, 0.7083], ["O", 0.1873, 0.2414, 0.7714], ["Ta", 0.0504, 0.0917, 0.3423], ["O", 0.2503, 0.3487, 0.8933], ["Ta", 0.737, 0.8899, 0.2764], ["O", 0.1914, 0.9791, 0.7565], ["O", 0.3951, 0.2401, 0.7038], ["O", 0.6601, 0.0114, 0.7663], ["O", 0.6496, 0.0406, 0.5428], ["O", 0.038, 0.8909, 0.5068], ["O", 0.4894, 0.5391, 0.8162], ["O", 0.9893, 0.0201, 0.7183], ["O", 0.0244, 0.5009, 0.3657], ["O", 0.5006, 0.6481, 0.3226], ["Ta", 0.4953, 0.5744, 0.4634], ["O", 0.2229, 0.4825, 0.8018], ["Ta", 0.3525, 0.525, 0.6351], ["O", 0.4884, 0.1006, 0.3354], ["O", 0.3952, 0.6417, 0.419], ["Ta", 0.9922, 0.6487, 0.3798], ["Ta", 0.7739, 0.4761, 0.4892], ["O", 0.7959, 0.0912, 0.2459], ["O", 0.5971, 0.3612, 0.3569], ["Ta", 0.0814, 0.7466, 0.5014], ["O", 0.0513, 0.1896, 0.4112], ["Ta", 0.3735, 0.1248, 0.7686], ["O", 0.2364, 0.8065, 0.5463], ["O", 0.0119, 0.2502, 0.3221], ["O", 0.7794, 0.1427, 0.4398], ["O", 0.7285, 0.3231, 0.5381], ["O", 0.3822, 0.7063, 0.6061], ["O", 0.176, 0.4377, 0.5944], ["O", 0.3909, 0.2527, 0.8195], ["O", 0.7889, 0.3658, 0.72], ["O", 0.6191, 0.6099, 0.4021], ["Ta", 0.9354, 0.5391, 0.6723], ["O", 0.5127, 0.1941, 0.4576], ["O", 0.5229, 0.6319, 0.6807], ["O", 0.9397, 0.9899, 0.2848], ["O", 0.01, 0.4131, 0.2372], ["Ta", 0.3125, 0.3829, 0.8241], ["O", 0.8966, 0.3835, 0.6271], ["O", 0.7862, 0.2415, 0.3467], ["O", 0.4089, 0.4006, 0.6147], ["Ta", 0.98, 0.8597, 0.7522], ["O", 0.2133, 0.8685, 0.2361], ["O", 0.5524, 0.2618, 0.6273], ["Ta", 0.4753, 0.7747, 0.3641], ["O", 0.4367, 0.0317, 0.8144], ["Ta", 0.3602, 0.2149, 0.4739], ["O", 0.704, 0.1098, 0.6496], ["O", 0.1744, 0.1775, 0.6448], ["O", 0.2224, 0.0647, 0.438], ["Ta", 0.6149, 0.3593, 0.6934], ["O", 0.5385, 0.4325, 0.2718], ["Ta", 0.0282, 0.0263, 0.4612], ["O", 0.5413, 0.9425, 0.4228], ["O", 0.593, 0.7659, 0.4911], ["O", 0.3543, 0.8139, 0.329], ["O", 0.2726, 0.7585, 0.8062], ["O", 0.2159, 0.1014, 0.3254], ["O", 0.1495, 0.7331, 0.4368], ["O", 0.3971, 0.1269, 0.2487], ["O", 0.6718, 0.9174, 0.3401], ["Ta", 0.1421, 0.3638, 0.5253], ["O", 0.0895, 0.6668, 0.6292], ["Ta", 0.7847, 0.2248, 0.582], ["O", 0.758, 0.5206, 0.6555], ["O", 0.8241, 0.5978, 0.3419], ["Hf", 0.9551, 0.3117, 0.4036], ["Ta", 0.2796, 0.7992, 0.6227], ["O", 0.5437, 0.8751, 0.8721], ["Ta", 0.1016, 0.2173, 0.7066], ["Ta", 0.4864, 0.8878, 0.8095], ["O", 0.4644, 0.7251, 0.7659], ["O", 0.7383, 0.7218, 0.2811], ["Ta", 0.7392, 0.1628, 0.7194], ["Ta", 0.6372, 0.5672, 0.3312], ["O", 0.3383, 0.4924, 0.5128], ["O", 0.0631, 0.4136, 0.4707], ["O", 0.3149, 0.9918, 0.6323], ["O", 0.0534, 0.5455, 0.731], ["O", 0.8946, 0.6477, 0.4459], ["O", 0.5619, 0.1742, 0.7326], ["Hf", 0.281, 0.949, 0.3065], ["O", 0.8531, 0.9837, 0.4883], ["Ta", 0.6715, 0.9639, 0.4814], ["O", 0.1031, 0.8071, 0.34], ["O", 0.9387, 0.5808, 0.5342], ["O", 0.2389, 0.4449, 0.6964], ["Ta", 0.8683, 0.262, 0.2774], ["O", 0.9856, 0.8164, 0.8249], ["O", 0.9677, 0.9399, 0.3926], ["O", 0.9397, 0.2314, 0.5536], ["O", 0.7205, 0.3065, 0.2565], ["O", 0.3916, 0.3724, 0.4371], ["O", 0.3504, 0.178, 0.5485], ["O", 0.623, 0.5073, 0.4979], ["Ta", 0.2392, 0.6281, 0.7544], ["O", 0.5947, 0.8329, 0.2242], ["Ta", 0.5563, 0.2761, 0.2896], ["O", 0.7722, 0.7817, 0.7592], ["O", 0.9375, 0.2311, 0.7173], ["O", 0.788, 0.3732, 0.4321], ["H", 0.1082, 0.4619, 0.246], ["H", 0.3468, 0.1308, 0.2182], ["H", 0.5841, 0.9002, 0.2032], ["H", 0.1313, 0.7766, 0.2347], ["H", 0.069, 0.8257, 0.841], ["H", 0.2839, 0.3336, 0.927], ["H", 0.5862, 0.1753, 0.8752], ["H", 0.6514, 0.0928, 0.8965]]}, "structure_after_r2scan": {"lattice_angstrom": [[11.0, 0.0, 0.0], [-5.5, 9.526, 0.0], [0.0, 0.0, 25.275]], "sites_fractional": [["Mo", 0.2011, 0.6752, 0.06], ["S", 0.8686, 0.3419, 0.9975], ["S", 0.8664, 0.3406, 0.1209], ["Mo", 0.3679, 0.0077, 0.0597], ["S", 0.0349, 0.6757, 0.9981], ["S", 0.034, 0.6741, 0.1219], ["Mo", 0.2005, 0.1739, 0.0602], ["S", 0.8684, 0.8413, 0.9981], ["S", 0.867, 0.8411, 0.1219], ["Mo", 0.3679, 0.5083, 0.0597], ["S", 0.0343, 0.1742, 0.9982], ["S", 0.0341, 0.1745, 0.122], ["Mo", 0.5336, 0.8405, 0.0589], ["S", 0.2008, 0.5086, 0.9982], ["S", 0.2011, 0.508, 0.1215], ["Mo", 0.5364, 0.3414, 0.06], ["S", 0.2004, 0.0075, 0.9982], ["S", 0.202, 0.0086, 0.122], ["Mo", 0.7012, 0.6743, 0.0596], ["S", 0.3691, 0.3407, 0.9994], ["S", 0.3687, 0.3414, 0.1217], ["Mo", 0.8681, 0.0079, 0.0598], ["S", 0.5344, 0.674, 0.9974], ["S", 0.5343, 0.6742, 0.1208], ["Mo", 0.7012, 0.1749, 0.0589], ["S", 0.3667, 0.841, 0.9975], ["S", 0.3685, 0.8416, 0.1215], ["Mo", 0.868, 0.5082, 0.0596], ["S", 0.534, 0.1743, 0.9976], ["S", 0.5355, 0.1742, 0.1214], ["Mo", 0.0345, 0.8414, 0.0604], ["S", 0.7016, 0.508, 0.9978], ["S", 0.702, 0.5083, 0.1218], ["Mo", 0.0341, 0.3409, 0.0598], ["S", 0.7016, 0.0075, 0.9974], ["S", 0.7003, 0.0083, 0.1203], ["O", 0.5761, 0.4734, 0.7435], ["O", 0.1447, 0.2052, 0.5089], ["Ta", 0.3419, 0.1927, 0.625], ["Ta", 0.5736, 0.6442, 0.7525], ["Hf", 0.6152, 0.1807, 0.3997], ["O", 0.2862, 0.7772, 0.7021], ["O", 0.7524, 0.2177, 0.8319], ["O", 0.9474, 0.71, 0.7173], ["O", 0.1735, 0.2442, 0.7682], ["Ta", 0.0318, 0.0802, 0.3469], ["O", 0.2303, 0.3361, 0.8949], ["Ta", 0.7015, 0.8642, 0.2825], ["O", 0.1696, 0.9756, 0.7608], ["O", 0.3798, 0.2321, 0.7058], ["O", 0.6381, 0.998, 0.7638], ["O", 0.6398, 0.0385, 0.5454], ["O", 0.0263, 0.8913, 0.5131], ["O", 0.4681, 0.5329, 0.8176], ["O", 0.9551, 0.9913, 0.7245], ["O", 0.027, 0.5029, 0.3697], ["O", 0.5387, 0.6954, 0.3217], ["Ta", 0.486, 0.5729, 0.4603], ["O", 0.1991, 0.4762, 0.8054], ["Ta", 0.358, 0.5451, 0.6387], ["O", 0.4734, 0.0981, 0.3356], ["O", 0.3904, 0.6382, 0.4132], ["Ta", 0.992, 0.648, 0.3848], ["Ta", 0.7625, 0.4746, 0.491], ["O", 0.78, 0.0729, 0.2503], ["O", 0.5971, 0.3521, 0.3563], ["Ta", 0.0675, 0.7454, 0.5065], ["O", 0.0381, 0.1835, 0.4154], ["Ta", 0.3556, 0.1192, 0.771], ["O", 0.2201, 0.8028, 0.5514], ["O", 0.9961, 0.2388, 0.3262], ["O", 0.7643, 0.1417, 0.4401], ["O", 0.7205, 0.3204, 0.5391], ["O", 0.3791, 0.7234, 0.6124], ["O", 0.1801, 0.4483, 0.5981], ["O", 0.3697, 0.2469, 0.8209], ["O", 0.775, 0.3623, 0.7221], ["O", 0.6088, 0.5982, 0.4003], ["Ta", 0.9223, 0.5338, 0.6743], ["O", 0.5083, 0.2039, 0.4583], ["O", 0.5398, 0.6513, 0.6803], ["O", 0.9062, 0.9668, 0.2965], ["O", 0.9983, 0.3853, 0.2357], ["Ta", 0.2924, 0.3793, 0.8252], ["O", 0.886, 0.3827, 0.6286], ["O", 0.7829, 0.2499, 0.3481], ["O", 0.3989, 0.4015, 0.6235], ["Ta", 0.962, 0.8384, 0.7632], ["O", 0.1942, 0.8644, 0.2367], ["O", 0.5426, 0.2615, 0.6299], ["Ta", 0.4725, 0.798, 0.3686], ["O", 0.4202, 0.0273, 0.8162], ["Ta", 0.3539, 0.221, 0.476], ["O", 0.6886, 0.1091, 0.6513], ["O", 0.1548, 0.1705, 0.647], ["O", 0.2147, 0.0654, 0.4436], ["Ta", 0.6019, 0.3571, 0.6962], ["O", 0.5309, 0.4303, 0.2748], ["Ta", 0.0191, 0.0272, 0.467], ["O", 0.5213, 0.9421, 0.4262], ["O", 0.5857, 0.7677, 0.4861], ["O", 0.3442, 0.8152, 0.3295], ["O", 0.262, 0.7514, 0.8114], ["O", 0.1969, 0.0919, 0.3266], ["O", 0.1415, 0.7326, 0.4422], ["O", 0.3812, 0.1221, 0.248], ["O", 0.6608, 0.9428, 0.3436], ["Ta", 0.1371, 0.3685, 0.5292], ["O", 0.0755, 0.6723, 0.6343], ["Ta", 0.7744, 0.2223, 0.5841], ["O", 0.7464, 0.5204, 0.6591], ["O", 0.824, 0.5921, 0.3442], ["Hf", 0.9479, 0.3104, 0.4055], ["Ta", 0.2673, 0.8076, 0.6288], ["O", 0.544, 0.8813, 0.8723], ["Ta", 0.0639, 0.1772, 0.7093], ["Ta", 0.471, 0.8836, 0.8117], ["O", 0.4504, 0.722, 0.767], ["O", 0.7391, 0.7114, 0.2771], ["Ta", 0.7212, 0.1573, 0.7217], ["Ta", 0.6452, 0.5683, 0.3298], ["O", 0.332, 0.4968, 0.512], ["O", 0.0518, 0.4103, 0.4745], ["O", 0.2997, 0.9974, 0.6338], ["O", 0.0406, 0.5393, 0.7324], ["O", 0.8857, 0.6477, 0.4489], ["O", 0.5491, 0.1741, 0.737], ["Hf", 0.2661, 0.9468, 0.3064], ["O", 0.8441, 0.9896, 0.4933], ["Ta", 0.6632, 0.9677, 0.4829], ["O", 0.0965, 0.8055, 0.344], ["O", 0.9213, 0.5803, 0.5385], ["O", 0.2634, 0.5, 0.7022], ["Ta", 0.8539, 0.2464, 0.2785], ["O", 0.981, 0.7867, 0.8328], ["O", 0.9577, 0.9334, 0.4007], ["O", 0.9338, 0.2327, 0.5583], ["O", 0.705, 0.2907, 0.2557], ["O", 0.376, 0.3708, 0.4358], ["O", 0.3493, 0.1918, 0.551], ["O", 0.6081, 0.5023, 0.4981], ["Ta", 0.2259, 0.6237, 0.7562], ["O", 0.5769, 0.828, 0.225], ["Ta", 0.5441, 0.2683, 0.2882], ["O", 0.7576, 0.7689, 0.7718], ["O", 0.921, 0.2226, 0.7171], ["O", 0.7846, 0.3771, 0.4335], ["H", 0.089, 0.4619, 0.2457], ["H", 0.3371, 0.1157, 0.2143], ["H", 0.5965, 0.9028, 0.2003], ["H", 0.1081, 0.7761, 0.2337], ["H", 0.0565, 0.7728, 0.845], ["H", 0.2825, 0.3284, 0.9246], ["H", 0.6819, 0.2371, 0.848], ["H", 0.7475, 0.146, 0.8559]]}, "definitions": "The barrier for holes is the channel's valence edge less the insulator's, and that for electrons is the insulator's conduction edge less the channel's. By our own rule, the glass's valence edge passes over one filled level for every 20 anions, which in oxides usually puts it 0.2 to 0.7 eV under the highest, and with nitrogen can put it further. Its conduction edge passes over up to as many empty levels that are spread over fewer than ten atoms.", "run_times": ["r²SCAN and HSE06 on the channel in our DFT code, 2 runs (3 to 12 atoms): 8 to 30 s each on 16 vCPUs (AMD EPYC, Intel Xeon).", "melt, quench and vibrations of the glass with PET-MAD, 6 runs (100 atoms): 1,590 to 1,985 s each on 4 vCPUs (AMD EPYC).", "r²SCAN relaxation of the glass in our DFT code, 6 runs (100 atoms): 165 to 435 s each on 16 vCPUs (AMD EPYC, Intel Xeon).", "levels of the glass in our DFT code, once with HSE06 and twice with dielectric-dependent PBE0, 6 runs (100 atoms): 236 to 501 s each on 16 vCPUs (AMD EPYC).", "melt and quench of the film with PET-MAD, 16 runs (119 atoms): 1,357 to 2,271 s each on 4 vCPUs (AMD EPYC, Intel Xeon).", "relaxation of the sheet on the film with PET-MAD and D3, 16 runs (155 atoms): 177 to 1,495 s each on 4 vCPUs (AMD EPYC, Intel Xeon).", "r²SCAN+rVV10 relaxation of the stack in our DFT code, 16 runs (155 atoms): 76 to 214 s each on 16 vCPUs (AMD EPYC, Intel Xeon)."]}